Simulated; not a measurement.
{"formula": "BiAlS3", "space_group": "P2_1/c", "property": "infrared spectrum", "method": {"name": "r²SCAN+rVV10, from the harmonic vibrations at Γ and the Born charges, with the response to a field in r²SCAN", "program": "dft", "known_error": "In our tests of r²SCAN on 200 measured infrared and Raman lines of 41 crystals, half of the frequencies were within 1.6% and nine in ten within 7%, soft ones worst, but no intensity was compared with a measurement."}, "notes": ["By symmetry, the optical modes are 15Ag + 15Bg, seen in Raman spectra alone; and 14Au + 13Bu, seen in infrared spectra alone.", "Only a few kinds of bond are examined in naming a mode's motion, so it may also stretch others.", "The lines are at their harmonic, transverse frequencies. Stability away from Γ wasn't calculated. Intensities are areas, averaged over directions and for a mole of the formula as it's written. A relative one has the largest as 100, and is null where symmetry forbids the line. Brackets give the direction of the field that is absorbed. Only the main shares of the kinetic energy are given.", "The values leave out spin–orbit coupling.", "The remaining notes are on the crystal's structure and ground state.", "Without spin–orbit coupling, the gap in r²SCAN+rVV10 of a compound of Pb, Bi or Po can be far wider than the real one, as it is in PbTe and Bi₂Te₃.", "With spin–orbit coupling a gap in r²SCAN+rVV10 is usually too narrow, so it needn't be nearer the real one than the gap without."], "structure": {"cell": {"a": 8.259, "b": 6.113, "c": 10.241, "beta": 113.94}, "sites": [["Bi", "4e", 0.2001, 0.2395, 0.2179], ["Al", "4e", 0.4157, 0.736, 0.9403], ["S", "4e", 0.1366, 0.6571, 0.7703], ["S", "4e", 0.3059, 0.0842, 0.9775], ["S", "4e", 0.4667, 0.5604, 0.1517]], "relaxed_in": "r²SCAN+rVV10", "starting_structure": "a calculated one from the Alexandria database"}, "values": {"infrared_active_lines": 27, "strongest_line_cm-1": 411, "its_intensity_km_per_mol": 614, "total_intensity_km_per_mol": 2996, "highest_polar_longitudinal_frequency_cm-1": 461, "lines": [{"frequency_cm-1": 31, "symmetry": "Bg", "relative_intensity": null, "raman_active": true, "kinetic_energy": "Bi 85%"}, {"frequency_cm-1": 48, "symmetry": "Ag", "relative_intensity": null, "raman_active": true, "kinetic_energy": "Bi 94%"}, {"frequency_cm-1": 50, "symmetry": "Au (∥ b)", "relative_intensity": 0, "raman_active": false, "kinetic_energy": "Bi 66%, S 24%"}, {"frequency_cm-1": 57, "symmetry": "Bu (⊥ b)", "relative_intensity": 3, "raman_active": false, "kinetic_energy": "Bi 75%, S 18%"}, {"frequency_cm-1": 64, "symmetry": "Ag", "relative_intensity": null, "raman_active": true, "kinetic_energy": "Bi 87%"}, {"frequency_cm-1": 68, "symmetry": "Bu (⊥ b)", "relative_intensity": 34, "raman_active": false, "kinetic_energy": "S 42%, Bi 36%, Al 22%"}, {"frequency_cm-1": 72, "symmetry": "Ag", "relative_intensity": null, "raman_active": true, "kinetic_energy": "Bi 88%"}, {"frequency_cm-1": 74, "symmetry": "Bg", "relative_intensity": null, "raman_active": true, "kinetic_energy": "Bi 89%"}, {"frequency_cm-1": 75, "symmetry": "Au (∥ b)", "relative_intensity": 1, "raman_active": false, "kinetic_energy": "Bi 77%"}, {"frequency_cm-1": 85, "symmetry": "Bg", "relative_intensity": null, "raman_active": true, "kinetic_energy": "Bi 93%"}, {"frequency_cm-1": 94, "symmetry": "Au (∥ b)", "relative_intensity": 0, "raman_active": false, "kinetic_energy": "S 60%, Al 20%, Bi 19%"}, {"frequency_cm-1": 106, "symmetry": "Bg", "relative_intensity": null, "raman_active": true, "kinetic_energy": "S 78%"}, {"frequency_cm-1": 108, "symmetry": "Ag", "relative_intensity": null, "raman_active": true, "kinetic_energy": "S 83%"}, {"frequency_cm-1": 109, "symmetry": "Au (∥ b)", "relative_intensity": 4, "raman_active": false, "kinetic_energy": "S 72%, Bi 20%"}, {"frequency_cm-1": 118, "symmetry": "Bu (⊥ b)", "relative_intensity": 6, "raman_active": false, "kinetic_energy": "S 64%, Bi 24%"}, {"frequency_cm-1": 129, "symmetry": "Au (∥ b)", "relative_intensity": 10, "raman_active": false, "kinetic_energy": "S 47%, Bi 36%, Al 17%"}, {"frequency_cm-1": 142, "symmetry": "Bu (⊥ b)", "relative_intensity": 7, "raman_active": false, "kinetic_energy": "S 65%, Al 27%"}, {"frequency_cm-1": 151, "symmetry": "Ag", "relative_intensity": null, "raman_active": true, "kinetic_energy": "S 54%, Al 46%"}, {"frequency_cm-1": 162, "symmetry": "Bu (⊥ b)", "relative_intensity": 21, "raman_active": false, "kinetic_energy": "S 66%, Bi 22%"}, {"frequency_cm-1": 163, "symmetry": "Bg", "relative_intensity": null, "raman_active": true, "kinetic_energy": "S 52%, Al 47%"}, {"frequency_cm-1": 175, "symmetry": "Au (∥ b)", "relative_intensity": 5, "raman_active": false, "kinetic_energy": "S 73%, Al 20%"}, {"frequency_cm-1": 192, "symmetry": "Bg", "relative_intensity": null, "raman_active": true, "kinetic_energy": "S 77%, Al 22%"}, {"frequency_cm-1": 201, "symmetry": "Ag", "relative_intensity": null, "raman_active": true, "kinetic_energy": "S 83%"}, {"frequency_cm-1": 202, "symmetry": "Au (∥ b)", "relative_intensity": 3, "raman_active": false, "kinetic_energy": "S 96%"}, {"frequency_cm-1": 213, "symmetry": "Bg", "relative_intensity": null, "raman_active": true, "kinetic_energy": "S 92%"}, {"frequency_cm-1": 214, "symmetry": "Ag", "relative_intensity": null, "raman_active": true, "kinetic_energy": "S 76%, Al 20%"}, {"frequency_cm-1": 220, "symmetry": "Bu (⊥ b)", "relative_intensity": 16, "raman_active": false, "kinetic_energy": "S 97%"}, {"frequency_cm-1": 224, "symmetry": "Ag", "relative_intensity": null, "raman_active": true, "kinetic_energy": "S 89%"}, {"frequency_cm-1": 231, "symmetry": "Bg", "relative_intensity": null, "raman_active": true, "kinetic_energy": "S 77%, Al 23%"}, {"frequency_cm-1": 249, "symmetry": "Bu (⊥ b)", "relative_intensity": 10, "raman_active": false, "kinetic_energy": "S 94%"}, {"frequency_cm-1": 251, "symmetry": "Ag", "relative_intensity": null, "raman_active": true, "kinetic_energy": "S 91%"}, {"frequency_cm-1": 256, "symmetry": "Au (∥ b)", "relative_intensity": 42, "raman_active": false, "kinetic_energy": "S 80%, Al 19%"}, {"frequency_cm-1": 263, "symmetry": "Ag", "relative_intensity": null, "raman_active": true, "kinetic_energy": "S 68%, Al 30%"}, {"frequency_cm-1": 267, "symmetry": "Bg", "relative_intensity": null, "raman_active": true, "kinetic_energy": "S 71%, Al 28%"}, {"frequency_cm-1": 272, "symmetry": "Bu (⊥ b)", "relative_intensity": 32, "raman_active": false, "kinetic_energy": "S 91%"}, {"frequency_cm-1": 277, "symmetry": "Bg", "relative_intensity": null, "raman_active": true, "kinetic_energy": "S 91%"}, {"frequency_cm-1": 283, "symmetry": "Ag", "relative_intensity": null, "raman_active": true, "kinetic_energy": "S 71%, Al 25%"}, {"frequency_cm-1": 290, "symmetry": "Au (∥ b)", "relative_intensity": 6, "raman_active": false, "kinetic_energy": "S 94%"}, {"frequency_cm-1": 295, "symmetry": "Au (∥ b)", "relative_intensity": 65, "raman_active": false, "kinetic_energy": "S 88%"}, {"frequency_cm-1": 300, "symmetry": "Bg", "relative_intensity": null, "raman_active": true, "kinetic_energy": "S 85%"}, {"frequency_cm-1": 304, "symmetry": "Bu (⊥ b)", "relative_intensity": 15, "raman_active": false, "kinetic_energy": "S 68%, Al 31%", "motion": "stretches Al–S"}, {"frequency_cm-1": 309, "symmetry": "Au (∥ b)", "relative_intensity": 1, "raman_active": false, "kinetic_energy": "S 98%"}, {"frequency_cm-1": 319, "symmetry": "Ag", "relative_intensity": null, "raman_active": true, "kinetic_energy": "S 91%"}, {"frequency_cm-1": 321, "symmetry": "Bu (⊥ b)", "relative_intensity": 7, "raman_active": false, "kinetic_energy": "S 93%"}, {"frequency_cm-1": 328, "symmetry": "Bg", "relative_intensity": null, "raman_active": true, "kinetic_energy": "S 83%, Al 15%", "motion": "stretches Al–S"}, {"frequency_cm-1": 329, "symmetry": "Au (∥ b)", "relative_intensity": 44, "raman_active": false, "kinetic_energy": "S 53%, Al 46%", "motion": "stretches Al–S"}, {"frequency_cm-1": 332, "symmetry": "Bg", "relative_intensity": null, "raman_active": true, "kinetic_energy": "S 88%"}, {"frequency_cm-1": 335, "symmetry": "Ag", "relative_intensity": null, "raman_active": true, "kinetic_energy": "S 80%, Al 20%", "motion": "stretches Al–S"}, {"frequency_cm-1": 342, "symmetry": "Bu (⊥ b)", "relative_intensity": 2, "raman_active": false, "kinetic_energy": "S 68%, Al 31%", "motion": "stretches Al–S"}, {"frequency_cm-1": 375, "symmetry": "Bu (⊥ b)", "relative_intensity": 51, "raman_active": false, "kinetic_energy": "Al 55%, S 45%", "motion": "stretches Al–S"}, {"frequency_cm-1": 382, "symmetry": "Ag", "relative_intensity": null, "raman_active": true, "kinetic_energy": "Al 56%, S 44%", "motion": "stretches Al–S"}, {"frequency_cm-1": 393, "symmetry": "Bg", "relative_intensity": null, "raman_active": true, "kinetic_energy": "Al 62%, S 37%", "motion": "stretches Al–S"}, {"frequency_cm-1": 407, "symmetry": "Au (∥ b)", "relative_intensity": 2, "raman_active": false, "kinetic_energy": "Al 61%, S 38%", "motion": "stretches Al–S"}, {"frequency_cm-1": 407, "symmetry": "Ag", "relative_intensity": null, "raman_active": true, "kinetic_energy": "Al 60%, S 39%", "motion": "stretches Al–S"}, {"frequency_cm-1": 411, "symmetry": "Bu (⊥ b)", "relative_intensity": 100, "raman_active": false, "kinetic_energy": "Al 70%, S 30%", "motion": "stretches Al–S"}, {"frequency_cm-1": 418, "symmetry": "Bg", "relative_intensity": null, "raman_active": true, "kinetic_energy": "Al 61%, S 39%", "motion": "stretches Al–S"}, {"frequency_cm-1": 447, "symmetry": "Au (∥ b)", "relative_intensity": 0, "raman_active": false, "kinetic_energy": "Al 64%, S 36%", "motion": "stretches Al–S"}]}, "ground_state": {"method": "r²SCAN+rVV10", "program": "dft", "energy_above_hull_meV_per_atom": 51, "magnetic_order": "none"}, "notes_on_the_results": {"notes": ["The Born charges, as means over directions and each element's atoms, are 4.45 for Bi, 2.76 for Al and −2.40 for S. A line's dipole needn't follow from the mean Born charges, since their principal values run from 3.26 to 5.86 for Bi, from 1.65 to 3.52 for Al and from −3.81 to −0.78 for S."]}, "run_times": {"this_property": ["r²SCAN+rVV10 finite-difference Γ-point phonons with their ground state (20 atoms, 36 k-points): 2.3 min on 16 vCPUs (AMD EPYC).", "r²SCAN DFPT permittivity and Born charges with their ground state (20 atoms, 36 k-points, further k-points of its own for the field's response): 25 s on 16 vCPUs (AMD EPYC).", "Together these used 44 vCPU-minutes."]}}